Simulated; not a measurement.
{"formula": "Cs2Li2PuO4", "space_group": "C2/m", "property": "magnetic ground state among collinear orders", "method": {"name": "r²SCAN", "program": "dft", "known_error": "On compounds of Ce, Yb and the actinides in our tests, it told rightly whether a magnet has a net moment or is an antiferromagnet in 29 of 41, and gave moments to 30 of 43 that have no magnetic order."}, "notes": ["The moments are spins alone, and a site's is that within a sphere whose radius is about 0.4 of its atom's shortest bond.", "A label such as O1 counts that element's sites, in the structure's order.", "The values with spin–orbit coupling rest on a further run, with no atom moved and the spins started along c. All the others leave it out. A small change in an actinide's spin doesn't show that the coupling matters little.", "A partly filled 5f shell has several states in r²SCAN, and a calculation can end in one that is up to 0.1 eV per atom above the lowest, with another gap and another ranking of the magnetic orders.", "The moments on plutonium are the spins alone, without the orbital moment, which opposes the spin and is usually as large or larger. The real moments on plutonium, and their order, may be quite different, or they may vanish.", "r²SCAN puts the filled 5f levels of plutonium too high and the empty ones too low, so the real gap may be much wider than r²SCAN's, as it was by 1.5 to 2 eV in our tests of three dioxides.", "With spin–orbit coupling a gap in r²SCAN is usually too narrow, so it needn't be nearer the real one than the gap without."], "caution": "Some of these results are doubtful; see the notes after them.", "structure": {"cell": {"a": 12.713, "b": 3.586, "c": 6.922, "beta": 109.74}, "sites": [["Cs", "4i", 0.1452, 0, 0.58], ["Li", "4i", 0.3193, 0, 0.0185], ["Pu", "2a", 0, 0, 0], ["O", "4i", 0.1848, 0, 0.108], ["O", "4i", 0.4807, 0, 0.1946]], "relaxed_in": "r²SCAN", "starting_structure": "a calculated one from the Alexandria database"}, "values": {"magnetic_order": "antiferromagnetic", "kind_of_order_is_decided_in_this_method": true, "net_moment_μB_per_formula_unit": 0.0, "site_moments_μB": {"Pu": [3.56, -3.56], "O1": [0.04, -0.04]}, "with_spin_orbit": {"sizes_of_spin_moments_μB": {"Pu": 3.38}}, "without_it_on_the_same_k_points": {"sizes_of_spin_moments_μB": {"Pu": 3.56}}, "list_of_orders": [{"order": "spins opposed in all of the Pu–Pu pairs at 3.59 Å, half at 6.60 Å and none at 6.92 Å", "energy_meV_per_magnetic_atom": -0.7}, {"order": "the ground state's order (spins opposed in all of the Pu–Pu pairs at 3.59 Å, half at 6.60 Å and half at 6.92 Å)", "energy_meV_per_magnetic_atom": -0.7}, {"order": "spins opposed in all of the Pu–Pu pairs at 3.59 Å, half at 6.60 Å and all at 6.92 Å", "energy_meV_per_magnetic_atom": -0.6}, {"order": "parallel spins", "energy_meV_per_magnetic_atom": 0}]}, "ground_state": {"method": "r²SCAN", "program": "dft", "energy_above_hull_meV_per_atom": 0}, "notes_on_the_results": {"notes": ["By their coarse meshes of k-points, the list's energies can be several meV off.", "Spins are opposed in all of the Pu–Pu pairs at 3.59 Å.", "This is the lowest state found from nine collinear starts. The list's distances and energies, per Pu, are from rougher runs with fewer k-points, on the structure relaxed from parallel spins. With the two compared states relaxed and with the full k-points, this state lies 1.1 meV per Pu below parallel spins. The list leaves out further states, from +0.2 up."]}}